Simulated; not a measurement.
{"formula": "Ba2Cr3As2O2", "space_group": "I4/mmm", "property": "relaxed structure and formation energy", "method": {"name": "r²SCAN", "program": "dft", "known_error": "On magnetic metals in our tests, it missed measured formation enthalpies by 0.08 eV per atom and volumes by 2% on average. Its competing phases and elements may have used any of our builds. Put on one zero, their energies agreed within 0.13 meV per atom in nine of ten, but about one magnetic run in fifty ended in another state."}, "notes": ["The hull is built from a list of measured and predicted phases of these elements, in the same method. Most of those were relaxed by a learned potential and then loosely by DFT, which in a few left the potential's cell as it was.", "In our tests the cohesive energies of 22 transition metals missed by 0.4 eV per atom on average, and a compound carries its elements' errors in proportion.", "The states at the Fermi level are averaged over about 0.1 eV.", "A label such as Cr1 counts that element's sites, in the structure's order.", "Our list of phases has no other structure of this formula, so none was compared.", "r²SCAN can give a metal moments that are too large, or that the real one lacks, and can choose the wrong order.", "r²SCAN's large moments on Cr made several metals' volumes over 5% too large in our tests.", "r²SCAN puts the magnetic metals Cr, Fe and Co too low in energy beside many of their compounds, so this crystal's energy above the hull may be too high."], "values": {"formation_energy_eV_per_atom": -1.508, "energy_above_hull_meV_per_atom": 17, "cohesive_energy_eV_per_atom": 4.39, "band_gap_eV": 0.0, "states_at_fermi_level_per_eV_per_atom": 0.4, "unenhanced_sommerfeld_coefficient_mJ_per_K2_per_mol_of_atoms": 0.94, "density_g_per_cm3": 5.89, "volume_Å3_per_atom": 19.17, "magnetic_order": "antiferromagnetic", "kind_of_order_is_decided_in_this_method": true, "net_moment_μB_per_formula_unit": 0.0, "dimensions_of_bonding": 3, "is_polar": false, "nearest_neighbours_Å": {"Cr–O": 2.04, "Cr–As": 2.54, "Ba–O": 2.75}, "neighbours": {"Ba": "4 O at 2.75 Å, 4 As at 3.41 Å and 4 Cr at 3.43 Å [distorted BaO₄As₄ square antiprism]", "Cr1": "4 O at 2.04 Å [CrO₄ square]", "Cr2": "4 As at 2.54 Å and 4 Cr at 2.89 Å [CrAs₄ tetrahedron]", "As": "4 Cr at 2.54 Å and 4 Ba at 3.41 Å", "O": "2 Cr at 2.04 Å (180° apart) and 4 Ba at 2.75 Å"}, "shortest_distances_of_other_pairs_Å": {"Ba–Ba": 3.68}, "lowest_mixture_of_other_formulas": [{"formula": "BaCr2O4", "space_group": "Pmmn", "share_of_atoms": 0.389, "formation_energy_eV_per_atom": -2.631, "structure_is_from": "the Materials Project"}, {"formula": "BaCr2As2", "space_group": "I4/mmm", "share_of_atoms": 0.37, "formation_energy_eV_per_atom": -0.744, "structure_is_from": "the Materials Project"}, {"formula": "Ba5As4", "space_group": "Cmce", "share_of_atoms": 0.167, "formation_energy_eV_per_atom": -1.357, "structure_is_by_analogy": true}, {"formula": "Cr", "share_of_atoms": 0.074}], "energy_above_that_mixture_meV_per_atom": 17}, "structure": {"cell": {"a": 4.089, "c": 20.642}, "sites": [["Ba", "4e", 0, 0, 0.4109], ["Cr", "2a", 0, 0, 0], ["Cr", "4d", 0, 0.5, 0.25], ["As", "4e", 0, 0, 0.1768], ["O", "4c", 0, 0.5, 0]], "relaxed_in": "r²SCAN", "before_relaxation": {"source": "a calculated one from the Open Quantum Materials Database", "space_group": "I4/mmm", "cell": {"a": 4.252, "c": 20.272}, "sites": [["Ba", "4e", 0, 0, 0.4108], ["Cr", "2a", 0, 0, 0], ["Cr", "4d", 0, 0.5, 0.25], ["As", "4e", 0, 0, 0.1743], ["O", "4c", 0, 0.5, 0]]}}, "notes_on_the_results": {"notes": ["DFT reaches this structure both by itself and after a learned potential has taken the relaxation's first steps. No distortion of lower symmetry was looked for, except any that an order of spins or orbitals brings, so the crystal may be unstable against one.", "Through its 4 As and 4 O, Ba shares faces with 5 Ba, edges with 8 Cr, and corners with 8 Ba and 8 Cr. Through its 4 O, Cr1 shares edges with 8 Ba, and corners with 4 Cr (Cr–O–Cr 180°). Through its 4 As, Cr2 shares edges with 4 Ba and 4 Cr, and corners with 8 Ba and 4 Cr (Cr–As–Cr 107°).", "The formation energy is relative to bcc Ba, antiferromagnetic bcc Cr, black As (not its usual form) and O₂ molecules."]}, "run_times": {"relaxation_and_ground_state": ["r²SCAN single point, 9 runs (9 atoms): from 10 s (256 k-points, light settings) to 23 s (392 k-points, spin-polarised, light settings) on 4 vCPUs (AMD EPYC), summing to 2.3 min.", "r²SCAN single point, 18 runs (spin-polarised): from 10 s (18 atoms, 128 k-points, light settings) to 27 s (18 atoms, 288 k-points) on 16 vCPUs (AMD EPYC), summing to 5.0 min.", "r²SCAN relaxation, 9 runs (spin-polarised): from 9 s (9 atoms, 243 k-points, 3 steps) to 44 s (18 atoms, 128 k-points, 8 steps) on 16 vCPUs (AMD EPYC), summing to 3.5 min.", "r²SCAN relaxation (9 atoms, 100 k-points, spin-polarised, 5 steps): 25 s on 4 vCPUs (AMD EPYC).", "r²SCAN single point with band energies (18 atoms, 288 k-points, bands at 134 k-points, spin-polarised): 39 s on 16 vCPUs (AMD EPYC).", "Together these used 2.6 vCPU-hours."]}}